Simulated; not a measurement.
{"formula": "Sc4PtIn3", "space_group": "P4/mmm", "property": "plasma frequency and Fermi velocity", "method": {"name": "r²SCAN", "program": "The DFT code and BoltzTraP2 26.3.1", "known_error": "In our tests on 28 metals, its plasma frequencies missed the measured ones by 13% in the median and were mostly too high, most of all in the magnets Fe and FeSn, at 1.7 and 2.6 times the measured."}, "notes": ["BoltzTraP2 interpolated the bands from 450 irreducible k-points. The sums over the Fermi surface are at 300 K, without spin–orbit coupling. The plasma frequency is Drude's, unscreened. All electrons are taken to have one mean free path λ, which isn't calculated. Correlations that make electrons heavier are left out.", "These are the figures of the magnetic order that is given, and can change much with that order.", "The remaining notes are on the crystal's structure and ground state.", "r²SCAN can give a metal moments that are too large, or that the real one lacks, and can choose the wrong order."], "caution": "The crystal's structure or ground state is in some doubt; see the notes after the results.", "values": {"plasma_frequency_eV": 3.75, "rms_fermi_velocity_1e5_m_per_s": 4.27, "resistivity_times_mean_free_path_1e-16_ohm_m2": 16.8, "lowest_plasma_frequency_eV": 2.48, "highest_plasma_frequency_eV": 4.25, "resistivity_times_mean_free_path_along_best_axis_1e-16_ohm_m2": 13.7, "resistivity_times_mean_free_path_along_worst_axis_1e-16_ohm_m2": 30.5}, "structure": {"cell": {"a": 3.254, "c": 16.111}, "sites": [["Sc", "2g", 0, 0, 0.101], ["Sc", "2g", 0, 0, 0.3671], ["Pt", "1c", 0.5, 0.5, 0], ["In", "1d", 0.5, 0.5, 0.5], ["In", "2h", 0.5, 0.5, 0.2358]], "relaxed_in": "r²SCAN", "starting_structure": "a calculated one from the Alexandria database"}, "ground_state": {"method": "r²SCAN", "program": "dft", "energy_above_hull_meV_per_atom": 42, "magnetic_order": "antiferromagnetic", "kind_of_order_is_decided_in_this_method": false}, "notes_on_the_results": {"notes": ["The plasma frequency is 4.25 eV in the ab plane and 2.48 along c, with a root mean square of 3.75. On their own k-mesh, these sums have 0.63 states per eV and atom at the Fermi level.", "The resistivity times λ is 13.7 × 10⁻¹⁶ Ω m² in the ab plane and 30.5 along c, with a harmonic mean of 16.8.", "The remaining notes are on the crystal's structure and ground state.", "The magnetic order is undecided, since the lowest states are too close to rank with confidence."]}, "run_times": {"this_property": ["r²SCAN single point with band energies, 7 runs (16 atoms, 242 k-points, spin-polarised): from 22 s (bands at 36 k-points) to 95 s (bands at 320 k-points) on 16 vCPUs (AMD EPYC), summing to 7.3 min.", "BoltzTraP2, band interpolation and Boltzmann transport, 4 runs (16 atoms, 28 bands): from 8 s (36 irreducible k-points) to 13 s (450 irreducible k-points) on 4 vCPUs (AMD EPYC), summing to 40 s.", "Together these used 2.0 vCPU-hours."]}}